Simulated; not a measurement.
{"formula": "FeTe2O5Br", "space_group": "P2_1/c", "property": "a calculation that gave no result", "of": "relaxed structure and ground state", "method": {"name": "vdW-DF-cx", "program": "VASP 6.6.1", "in_general": "The crystal is relaxed with density functional theory in VASP, a plane-wave PAW code, using vdW-DF-cx, a nonlocal van der Waals functional, with spin. DFT starts from a learned potential's guess (PET-MAD or PET-OMat) where that lies near the starting structure, and from the starting structure too where the guess goes far. A few collinear magnetic orders are tried wherever a moment survives, and the relaxation keeps the starting symmetry unless such an order lowers it. All this is at 0 K, for perfectly ordered crystals, without zero-point energy, spin–orbit coupling or a Hubbard U. VASP gives the energies, forces and stresses, and our own optimiser moves the atoms and the cell, with the stress corrected for the finite cutoff."}, "notes": ["Its times may leave out other runs that it had begun."], "structure": {"relaxed_in": null, "starting_structure": "a measured one from the Crystallography Open Database", "before_relaxation": {"space_group": "P2_1/c", "cell": {"a": 13.396, "b": 6.597, "c": 14.29, "beta": 108.12}, "sites": [["Fe", "4e", 0.0621, 0.2052, 0.1437], ["Fe", "4e", 0.1178, 0.0015, 0.4757], ["Te", "4e", 0.1083, 0.6904, 0.2137], ["Te", "4e", 0.197, 0.5167, 0.5191], ["Te", "4e", 0.2802, 0.2119, 0.3582], ["Te", "4e", 0.3624, 0.0342, 0.6384], ["Br", "4e", 0.3824, 0.6451, 0.7782], ["Br", "4e", 0.4348, 0.7174, 0.0434], ["O", "4e", 0.0119, 0.2437, 0.2538], ["O", "4e", 0.037, 0.5127, 0.1031], ["O", "4e", 0.089, 0.7015, 0.4479], ["O", "4e", 0.0973, 0.5774, 0.6362], ["O", "4e", 0.111, 0.2134, 0.0186], ["O", "4e", 0.1872, 0.0172, 0.3778], ["O", "4e", 0.2097, 0.2294, 0.7245], ["O", "4e", 0.2108, 0.0527, 0.8921], ["O", "4e", 0.2281, 0.5882, 0.0908], ["O", "4e", 0.3348, 0.2381, 0.545]]}}, "notes_on_the_results": {"notes": ["It was stopped before it finished."]}, "run_times": {"this_calculation": ["The learned potential PET-OMat, first guess at the structure, which DFT may not use (72 atoms): 17 s on 4 vCPUs (AMD EPYC).", "VASP, vdW-DF-cx single point, 13 runs (72 atoms): from 11 min (12 k-points, light settings) to 82 min (32 k-points, spin-polarised) on 32 vCPUs, summing to 6.9 h.", "The learned potential PET-OMat, finite-difference Hessian to precondition DFT's relaxation, 7 runs (72 atoms): 24 to 38 s each on 4 vCPUs (AMD EPYC), summing to 3.6 min.", "VASP, vdW-DF-cx relaxation, 4 runs (72 atoms): from 2.5 h (48 k-points, 3 steps) to 5.0 h (12 k-points, 15 steps) on 32 vCPUs, summing to 14 h.", "VASP, vdW-DF-cx relaxation, unfinished, 3 runs (72 atoms, spin-polarised): from 10 h (24 k-points) to 10 h (12 k-points) on 32 vCPUs, summing to 30 h.", "VASP, vdW-DF-cx single point with band energies, unfinished (72 atoms, 24 k-points, spin-polarised): 10 h on 32 vCPUs (AMD EPYC).", "Together these used 1951 vCPU-hours."]}}